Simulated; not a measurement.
{"formula": "La3AsS6", "space_group": "Cmc2_1", "property": "Seebeck coefficient against doping and temperature", "of": {"carriers": "holes"}, "method": {"name": "Boltzmann equation at a constant relaxation time, on HSE06's bands with spin–orbit coupling, as our own script fitted them to its levels and r²SCAN's", "program": "The DFT code and BoltzTraP2 26.3.1", "known_error": "In our only tests with gaps over 1 eV in r²SCAN, on three oxides and TiCoSb, whose gaps reach 2.2 eV, it fell short of all 14 measured coefficients, typically by a third. Our checks add no k-points between the lines that a note describes, so a value can occasionally be off by several times what they show, above all where many bands cross near an edge, as in a supercell."}, "notes": ["Each mass is that of one parabolic band with as many holes and the same conductivity or Seebeck coefficient.", "The values without an axis are for grains of all orientations side by side.", "While one sign of carrier conducts, the coefficient depends on how the relaxation time changes with energy, and not on its length. The second set of values has scattering in proportion to the density of states, which in doped crystals missed measurements by more, nearly always falling short, and sometimes had the wrong sign.", "The highest power factor is sought among the dopings of 10¹⁷ to 10²¹ per cm³ that give the coefficient the carriers' own sign, and leave the Fermi level within 0.5 eV of the gap.", "Doping only moves the Fermi level in the static crystal's bands, which is crude at 10²¹ per cm³. Phonon drag and polarons are left out, and whether the crystal can be so doped or so heated isn't calculated.", "The remaining notes are on the crystal's structure and ground state.", "The gap in r²SCAN+rVV10 is typically 20 to 30% too narrow, by our tests."], "values": {"net_doping_per_cm3": [1e+18, 1e+19, 1e+20, 1e+21], "seebeck_coefficient_microvolt_per_K": {"300 K": [592, 395, 207, 64], "600 K": [681, 482, 286, 101], "900 K": [718, 520, 322, 126]}, "seebeck_coefficient_with_scattering_by_density_of_states_microvolt_per_K": {"300 K": [527, 330, 142, 11], "600 K": [619, 420, 225, 53], "900 K": [671, 472, 275, 89]}, "seebeck_coefficient_by_axis_microvolt_per_K": {"a": {"300 K": [592, 394, 205, 45], "600 K": [673, 475, 278, 94], "900 K": [720, 522, 324, 137]}, "b": {"300 K": [577, 380, 190, 41], "600 K": [666, 468, 272, 97], "900 K": [716, 518, 321, 135]}, "c": {"300 K": [595, 398, 211, 71], "600 K": [685, 487, 291, 103], "900 K": [718, 520, 322, 122]}}, "conductivity_over_relaxation_time_1e18_per_ohm_m_s": {"300 K": [0.022, 0.22, 2.1, 14], "600 K": [0.015, 0.15, 1.5, 11], "900 K": [0.011, 0.11, 1.0, 8.2]}, "conductivity_over_relaxation_time_by_axis_1e18_per_ohm_m_s": {"a": {"300 K": [0.013, 0.13, 1.2, 7.4], "600 K": [0.0082, 0.082, 0.78, 5.3], "900 K": [0.0057, 0.057, 0.55, 4.2]}, "b": {"300 K": [0.0085, 0.084, 0.77, 4.0], "600 K": [0.005, 0.05, 0.47, 3.1], "900 K": [0.0034, 0.034, 0.33, 2.5]}, "c": {"300 K": [0.046, 0.46, 4.4, 31], "600 K": [0.032, 0.32, 3.1, 24], "900 K": [0.023, 0.23, 2.3, 18]}}, "fermi_level_below_the_valence_band_top_eV": {"300 K": [-0.11, -0.05, 0.01, 0.12], "600 K": [-0.3, -0.18, -0.05, 0.1], "900 K": [-0.5, -0.32, -0.14, 0.06]}, "conductivity_mass_in_electron_masses": {"300 K": [1.3, 1.3, 1.3, 2.0], "600 K": [1.9, 1.9, 1.9, 2.6], "900 K": [2.6, 2.6, 2.7, 3.4]}, "seebeck_mass_in_electron_masses": {"300 K": [2.1, 2.2, 2.2, 2.2], "600 K": [2.1, 2.1, 2.1, 1.8], "900 K": [1.9, 1.9, 1.9, 1.6]}, "highest_power_factor_over_relaxation_time_1e10_W_per_m_K2_s": {"300 K": 10, "600 K": 16, "900 K": 16}, "doping_at_that_power_factor_per_cm3": {"300 K": 2e+20, "600 K": 4e+20, "900 K": 4e+20}, "seebeck_coefficient_at_that_power_factor_microvolt_per_K": {"300 K": 148, "600 K": 183, "900 K": 194}, "gap_of_these_bands_eV": 2.61}, "structure": {"cell": {"a": 11.015, "b": 13.647, "c": 7.196}, "sites": [["La", "4a", 0, 0.103, 0], ["La", "8b", 0.1879, 0.3976, 0.0655], ["As", "4a", 0, 0.3217, 0.6349], ["S", "4a", 0, 0.2792, 0.2089], ["S", "4a", 0, 0.4722, 0.7977], ["S", "8b", 0.1586, 0.2445, 0.7728], ["S", "8b", 0.1621, 0.0202, 0.2825]], "relaxed_in": "r²SCAN+rVV10", "starting_structure": "a calculated one from the Alexandria database"}, "ground_state": {"method": "r²SCAN+rVV10", "program": "dft", "energy_above_hull_meV_per_atom": 69, "magnetic_order": "none"}, "notes_on_the_results": {"notes": ["The bands are r²SCAN's, corrected by a fit to HSE06's own levels at 35 k-points. Near the edges the fit misses a point that is left out of it by about 5 meV, on average.", "The bands have a gap of 2.61 eV. HSE06 places f bands only roughly, so these results would be unreliable if the narrow f bands of La lay near a band edge, which this calculation doesn't tell.", "Within 0.3 eV of their top, the valence bands have maxima at a point near k = (0, 0, 0.27) (2 valleys) and at the zone-boundary point k = (0, 1, 0.5) (one valley, in one spin–orbit branch, 0.19 eV lower). Here k is in the reciprocal axes of the conventional cell. Valleys with a barrier of under 15 meV between them count as one. Where the coupling parts the spins, a valley that is named for a point may lie beside it. Where two bands cross, the interpolation can make the crossing look like a valley.", "The sums count the calculated bands' states within 1.2 eV of the band edges, with BoltzTraP2's limit on the Fermi function's argument (fd._FD_XMAX) set to 60. For the second set, our script finds the mean squared velocity at each energy in bins of 0.005 meV, on up to eight randomly shifted k-meshes.", "BoltzTraP2 interpolated the bands from 1,451 k-points that symmetry leaves distinct, and misses further points near the edges by about 1 meV. The crystal's lattice planes lie up to 8.6 Å apart, so each k-point near a band edge was put on a line of 16 across the zone, at right angles to those planes. As a check, the sums were repeated with lines of half as many, with other random shifts. That changes the given tables of Seebeck coefficients and conductivities by 2% or less, with a coefficient's size taken as at least 86 μV/K and at most 500."]}, "run_times": {"this_property": ["r²SCAN single point (20 atoms, 16 k-points): 18 s on 4 vCPUs (AMD EPYC).", "r²SCAN single point (20 atoms, 90 k-points): 20 s on 16 vCPUs (AMD EPYC).", "r²SCAN single point with band energies, 3 runs (20 atoms, 16 k-points): from 17 s (bands at 22 k-points) to 25 s (bands at 48 k-points) on 16 vCPUs (AMD EPYC), summing to 64 s.", "r²SCAN+SOC single point with band energies, 6 runs (20 atoms, 16 k-points): from 37 s (bands at 6 k-points) to 2.5 min (bands at 24 k-points) on 16 vCPUs (Intel Xeon), summing to 8.2 min.", "Gaussian-process model of a hybrid's correction to the bands, 3 runs: 1 to 2 s each on 4 vCPUs (AMD EPYC), summing to 4 s.", "HSE06+SOC single point with band energies, 3 runs (20 atoms, 8 k-points, light settings): from 5.2 min (bands at 9 k-points) to 8.5 min (bands at 12 k-points) on 32 vCPUs (Intel Xeon), summing to 21 min.", "r²SCAN+SOC single point with band energies, 17 runs (20 atoms, 16 k-points): from 2.6 min to 5.1 min (both of those: bands at 79 k-points) on 16 vCPUs (Intel Xeon), summing to 55 min.", "BoltzTraP2, band interpolation and Boltzmann transport, 2 runs (20 atoms, 38 bands): 31 s (703 irreducible k-points) and 61 s (1,451 irreducible k-points) on 4 vCPUs (Intel Xeon).", "BoltzTraP2, band interpolation and search for valleys (20 atoms, 38 bands, 120 irreducible k-points): 3 s on 4 vCPUs (Intel Xeon).", "Together these used 28 vCPU-hours."]}}